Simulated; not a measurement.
{"formula": "Y3Ag4AsS8", "space_group": "R-3m", "property": "phonon spectrum", "method": {"name": "harmonic phonons by finite displacements in r²SCAN", "program": "Our DFT code for the forces and phonopy 4.13 for the interpolation, with our own scripts for the force constants and sums", "known_error": "In our tests of r²SCAN, 11 of 136 crystals with a measured structure had an imaginary mode, and in 7 crystals whose lowest mode was at 20i to 73i cm⁻¹, VASP's lay within 9 cm⁻¹ of it."}, "notes": ["The force constants are from frozen waves at 4 distinct wavevectors, on a superlattice that is at least 15 Å across.", "The LO–TO splitting is from Born charges and ε∞ found by perturbation theory in our DFT code with r²SCAN.", "The zone's boundary is listed only where a wave doubles the cell.", "The dispersion's lines are in the reciprocal axes of the conventional cell, and run from Γ up to the wave that doubles the primitive cell. A point with * is interpolated, which is least sure for the lowest branches, and can make a real mode imaginary. At ζ = 0 the longitudinal modes have their shift for that direction.", "A negative frequency is an imaginary one.", "Wavevectors q are in the reciprocal axes of the conventional cell.", "The remaining notes are on the crystal's structure and ground state.", "r²SCAN puts Cu's and Ag's filled d levels too high, so such a compound's gap is typically 0.6 to 1.1 eV too narrow, and can close."], "caution": "Some of these results are doubtful; see the notes after them.", "values": {"has_imaginary_modes": true, "most_imaginary_frequency_cm-1": -156, "most_imaginary_at": "q = (1/2, 0, 1/2)", "highest_frequency_cm-1": 305, "optical_frequencies_at_gamma_cm-1": [-98, -98, -65, 23, 23, 30, 42, 43, 43, 52, 52, 56, 56, 57, 91, 91, 94, 94, 109, 109, 112, 158, 158, 167, 167, 190, 198, 206, 206, 209, 209, 212, 212, 215, 222, 233, 248, 248, 249, 265, 265, 271, 290, 298, 298], "frequencies_at_zone_boundary_cm-1": {"q = (1/2, 0, 1/2)": [-156, -151, 32, 35, 39, 43, 43, 44, 45, 48, 49, 55, 55, 59, 64, 66, 70, 73, 74, 101, 120, 124, 133, 134, 149, 158, 177, 179, 184, 205, 207, 216, 216, 218, 220, 228, 231, 234, 237, 238, 242, 242, 271, 275, 277, 285, 294, 305], "q = (0, 0, 3/2)": [-150, -150, 33, 33, 34, 34, 36, 36, 38, 43, 51, 51, 65, 65, 65, 74, 78, 85, 86, 86, 100, 100, 102, 143, 162, 162, 178, 178, 192, 202, 202, 212, 218, 218, 221, 230, 233, 233, 234, 234, 240, 241, 270, 270, 274, 290, 290, 304], "q = (0, 1/2, 1)": [-94, -92, -56, 28, 31, 34, 37, 37, 44, 46, 48, 48, 59, 60, 76, 82, 86, 86, 90, 98, 112, 124, 128, 130, 144, 155, 159, 166, 189, 201, 209, 209, 212, 213, 233, 239, 239, 240, 245, 246, 246, 259, 260, 268, 275, 279, 283, 286]}, "dispersion_cm-1": {"(ζ, 0, 0)": {"ζ = 0": [-98, -65, 0, 0, 0, 15, 23, 30, 42, 42, 43, 45, 52, 55, 56, 57, 72, 91, 94, 94, 100, 109, 112, 134, 158, 158, 167, 168, 190, 198, 206, 206, 209, 212, 212, 215, 222, 233, 247, 248, 249, 262, 265, 271, 290, 290, 298, 298], "ζ = 3/4*": [-149, -88, -18, 32, 33, 35, 38, 39, 43, 45, 50, 51, 55, 62, 63, 67, 82, 83, 90, 91, 96, 106, 109, 120, 158, 158, 167, 179, 198, 203, 210, 213, 217, 218, 219, 228, 230, 231, 236, 239, 242, 257, 263, 268, 275, 290, 291, 299], "ζ = 3/2": [-94, -92, -56, 28, 31, 34, 37, 37, 44, 46, 48, 48, 59, 60, 76, 82, 86, 86, 90, 98, 112, 124, 128, 130, 144, 155, 159, 166, 189, 201, 209, 209, 212, 213, 233, 239, 239, 240, 245, 246, 246, 259, 260, 268, 275, 279, 283, 286]}, "(ζ, ζ, 0)": {"ζ = 0": [-98, -65, 0, 0, 0, 15, 23, 30, 42, 42, 43, 45, 52, 55, 56, 57, 72, 91, 94, 94, 100, 109, 112, 134, 158, 158, 167, 168, 190, 198, 206, 206, 209, 212, 212, 215, 222, 233, 247, 248, 249, 262, 265, 271, 290, 290, 298, 298], "ζ = 1/4*": [-153, -84, -21, 27, 33, 38, 39, 44, 45, 46, 50, 52, 53, 59, 59, 68, 80, 82, 87, 100, 102, 112, 113, 140, 148, 148, 162, 185, 194, 206, 210, 213, 216, 218, 220, 222, 229, 235, 236, 241, 247, 259, 264, 268, 279, 289, 295, 295], "ζ = 1/3*": [-140, -78, -61, 29, 33, 35, 41, 43, 45, 47, 48, 52, 54, 60, 62, 78, 81, 84, 96, 100, 101, 113, 135, 135, 136, 152, 153, 182, 196, 205, 207, 212, 218, 221, 226, 227, 231, 232, 238, 246, 248, 256, 268, 272, 275, 282, 287, 293], "ζ = 1/2": [-94, -92, -56, 28, 31, 34, 37, 37, 44, 46, 48, 48, 59, 60, 76, 82, 86, 86, 90, 98, 112, 124, 128, 130, 144, 155, 159, 166, 189, 201, 209, 209, 212, 213, 233, 239, 239, 240, 245, 246, 246, 259, 260, 268, 275, 279, 283, 286]}, "(0, 0, ζ)": {"ζ = 0": [-98, -98, 0, 0, 0, 23, 23, 30, 36, 43, 43, 49, 52, 52, 56, 56, 70, 91, 91, 94, 101, 109, 109, 113, 158, 158, 167, 167, 194, 198, 206, 206, 209, 209, 212, 212, 215, 222, 233, 248, 248, 265, 265, 270, 290, 291, 298, 298], "ζ = 3/4*": [-128, -128, 13, 13, 31, 31, 34, 41, 43, 43, 51, 51, 51, 58, 59, 59, 75, 87, 87, 90, 102, 104, 104, 125, 164, 164, 171, 171, 190, 205, 205, 214, 215, 215, 216, 216, 218, 220, 232, 247, 247, 262, 265, 265, 278, 295, 295, 301], "ζ = 3/2": [-150, -150, 33, 33, 34, 34, 36, 36, 38, 43, 51, 51, 65, 65, 65, 74, 78, 85, 86, 86, 100, 100, 102, 143, 162, 162, 178, 178, 192, 202, 202, 212, 218, 218, 221, 230, 233, 233, 234, 234, 240, 241, 270, 270, 274, 290, 290, 304]}}, "density_of_states": {"bin_width_cm-1": 20, "percent_of_modes": [0, 9, 14, 5, 7, 5, 3, 4, 4, 2, 11, 10, 7, 6, 6, 0], "percent_imaginary": 5.3}, "mean_frequency_cm-1": null, "zero_point_energy_meV_per_atom": null, "vibrational_entropy_J_per_K_mol_atoms": null, "isochoric_heat_capacity_J_per_K_mol_atoms": null}, "structure": {"cell": {"a": 7.889, "c": 18.601}, "sites": [["Ag", "3a", 0, 0, 0], ["Ag", "9e", 0.5, 0, 0], ["Y", "9d", 0.5, 0, 0.5], ["As", "3b", 0, 0, 0.5], ["S", "6c", 0, 0, 0.2464], ["S", "18h", 0.1607, 0.8393, 0.5789]], "relaxed_in": "r²SCAN", "starting_structure": "a calculated one from the Alexandria database"}, "ground_state": {"method": "r²SCAN", "program": "our DFT code", "energy_above_hull_meV_per_atom": 72, "magnetic_order": "none"}, "notes_on_the_results": {"notes": ["There are imaginary modes at 4 of the 4 wavevectors that were calculated. The lowest calculated mode is 156i cm⁻¹ at q = (1/2, 0, 1/2). It has 85% of its kinetic energy on S and 11% on As. S moves furthest. So the crystal would distort at 0 K, unless zero-point motion prevents it. Heat can make such a structure stable, which harmonic phonons can't show.", "The optical frequencies at Γ are without the shift of the longitudinal modes, which takes none above the highest.", "The sums over the modes don't count as values, since they need every mode to be real. With every imaginary mode, which is 5.3% of all, taken as a real one of the same size, the sums over the zone give a mean frequency of 149 cm⁻¹, a zero-point energy of 27.8 meV per atom, and at 298 K an entropy of 39.6 and a heat capacity of 23.6 J/(K·mol of atoms)."]}, "run_times": {"this_property": ["Our DFT code, r²SCAN single point (16 atoms, 6×6×6 k-mesh): 48 s on 4 vCPUs (Intel Xeon).", "Our DFT code, r²SCAN single point, 54 runs: from 30 s (16 atoms, 6×6×6 k-mesh) to 2.5 min (32 atoms, 108 k-points) on 16 vCPUs, summing to 60 min.", "Our DFT code, r²SCAN DFPT permittivity and Born charges with their ground state (16 atoms, 4×4×4 k-mesh, 6×6×6 k-mesh for the density and further k-points of its own for the field's response): 77 s on 16 vCPUs (AMD EPYC).", "phonopy, phonon spectrum and thermal properties from given force constants (16 atoms): 3 s on 4 vCPUs (AMD EPYC).", "phonopy, phonon density of states from given force constants (16 atoms): 2 s on 4 vCPUs (AMD EPYC).", "phonopy, phonon dispersion from given force constants (16 atoms): 1 s on 4 vCPUs (AMD EPYC).", "Together these used 16 vCPU-hours."]}}